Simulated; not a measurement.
{"material": "amorphous Ge₂₁Sb₁₇Te₆₂", "family": "selector and phase-change alloys", "design": {"base": "Te", "second": "Ge", "second_percent": 21, "third": "Sb", "third_percent": 17, "fourth": null, "fourth_percent": 0}, "nominal_atomic_percent": {"Ge": 21.0, "Sb": 17.0, "Te": 62.0}, "method": "One cell of this glass, which learned potentials quenched from the melt and DFT then relaxed. One cell's values scatter about the glass's. The melts were cooled under a load, which was chosen to bring six trial glasses near their measured densities. So fast a quench leaves more disorder than a real glass has, and the composition may really crystallise or unmix. VASP then calculated the cells in r²SCAN+rVV10 at one k-point, without spin. A cell counts as relaxed if no force is over 0.15 eV/Å. A learned potential proposes how the ions follow a strain or a field, and directions in which it slides are pinned. That can leave one cell's modulus a fifth too high. The moduli are Voigt's averages, an upper bound. Neighbours are counted within 0.4 Å of the sum of their covalent radii but not across four-membered rings, and their means are over the atoms. The mean bond length averages each kind of bond's median. The formation energy is from the elements' crystals and molecules, whose runs had their own cutoff and k-meshes, with no correction. The electrons' responses are plain r²SCAN's. The spectrum is of independent electrons on a finer mesh, with the empty bands raised by HSE06's shift. Tauc's line is fitted where α is 100,000 to 400,000 per cm. The index is at 1550 nm, from that spectrum alone. The index leaves out the defects' absorption, below the Tauc gap or under 0.25 eV in r²SCAN. A nearly gapless cell's index can be a fifth from the others'.", "check_against_measurements": {"summary": "Against measurements on chalcogenide films and glasses, this method's mean error, and its root-mean-square error in a change, were: density 3% low and 4% (32 cases, and 1 with no value); Young's modulus 14% low and 20% (32 cases); index 7% high and 11% (18 cases); dielectric constant κ 4% high and 24% (8 cases, and 2 with no value); Tauc gap 22% low and 29% (27 cases). Over amorphous materials of all sorts, they were 1% high and 2% for 50 bond lengths, and 1% high and 13% for 53 coordination numbers. Between like materials the Tauc gap did no better than predicting no change. There were too few cases to judge dielectric constant κ. No formation energy or thermal conductivity was compared.", "properties": {"density": {"bar": "met", "least_change_taken_as_resolved": "10%"}, "Young's modulus": {"bar": "missed, with an error in a change of 20%, against a bar of 13% and 44% for predicting no change", "least_change_taken_as_resolved": "22%"}, "refractive index": {"bar": "missed, with an error in a change of 11%, against a bar of 3.5% and 22% for predicting no change", "least_change_taken_as_resolved": "13%"}, "mean bond length": {"bar": "missed, with an error in a change of 2.7% among films, against a bar of 2% and 22% for predicting no change", "least_change_taken_as_resolved": "4%"}, "mean coordination number": {"bar": "missed, with an error in a change of 13% (15% among films), against a bar of 10% and 69% for predicting no change", "least_change_taken_as_resolved": "17%"}}, "failed": {"Tauc gap, between like materials": "an error in a change of 29%, against a bar of 9% and 24% for predicting no change"}}, "atoms_in_the_cell": {"Ge": 21, "Sb": 18, "Te": 63}, "density_g_per_cm3": 5.67, "youngs_modulus_gpa": 21.714, "mean_coordination": 2.784, "mean_bond_length_angstrom": 2.785, "formation_energy_ev_per_atom": 0.026, "refractive_index": 4.707, "tauc_gap_ev": 0.65, "bulk_modulus_gpa": 19.521, "shear_modulus_gpa": 8.259, "hse06_gap_between_levels_at_gamma_ev": 0.894, "failures": ["It gave no response to a field. Its Born charges missed their sum rule by over 0.1 e an atom, as a stalled run's can, and it is left out."], "structure_from_the_learned_potential": {"cubic_cell_side_angstrom": 14.888, "positions_angstrom": {"Ge": [[12.89, 14.868, 8.048], [10.906, 1.549, 11.545], [10.792, 11.028, 0.178], [12.858, 4.177, 0.802], [10.331, 1.897, 2.333], [1.121, 2.823, 11.52], [13.535, 11.163, 6.954], [0.146, 3.051, 0.581], [5.855, 14.047, 14.252], [14.119, 4.357, 10.665], [6.562, 2.066, 3.83], [7.058, 6.25, 11.19], [3.561, 12.172, 2.504], [0.235, 14.235, 7.305], [0.499, 6.569, 13.429], [5.812, 5.879, 3.597], [7.161, 10.989, 2.027], [3.811, 0.908, 6.924], [10.114, 9.498, 3.768], [7.334, 7.334, 2.248], [10.53, 9.099, 11.246]], "Sb": [[13.32, 7.612, 2.369], [12.724, 12.591, 11.542], [11.83, 14.194, 4.783], [2.031, 9.031, 3.853], [3.782, 7.703, 11.473], [1.788, 5.839, 8.219], [9.437, 3.51, 5.518], [13.485, 13.637, 0.469], [4.346, 12.492, 10.843], [2.129, 14.269, 13.721], [0.334, 4.449, 4.415], [7.04, 8.875, 13.754], [11.071, 5.76, 8.723], [9.045, 9.457, 7.987], [2.687, 9.787, 8.097], [4.856, 1.663, 11.38], [5.89, 10.036, 4.867], [7.04, 14.569, 7.985]], "Te": [[1.106, 6.354, 2.457], [12.673, 11.536, 2.397], [3.187, 4.17, 10.403], [4.249, 1.379, 14.378], [6.552, 4.249, 5.572], [8.128, 6.784, 8.698], [2.061, 8.347, 14.415], [4.129, 1.117, 4.376], [4.016, 11.962, 13.649], [8.03, 4.451, 14.551], [14.512, 1.155, 13.782], [9.149, 11.896, 3.704], [9.013, 11.027, 10.385], [2.956, 11.619, 5.0], [12.8, 0.821, 2.498], [6.404, 10.602, 7.598], [9.781, 0.969, 9.074], [5.611, 2.14, 8.394], [10.814, 6.015, 5.879], [9.091, 14.498, 1.475], [1.997, 9.829, 10.865], [14.491, 13.052, 5.032], [8.114, 8.094, 4.832], [5.453, 5.663, 14.738], [10.893, 2.785, 14.708], [8.091, 0.419, 5.401], [14.775, 6.894, 10.94], [2.93, 4.493, 5.997], [7.655, 3.606, 11.583], [10.347, 8.503, 1.372], [14.809, 9.971, 1.406], [9.202, 7.229, 12.691], [1.779, 4.281, 13.796], [11.369, 12.775, 7.683], [3.931, 9.71, 1.699], [8.102, 11.427, 14.216], [0.608, 8.322, 6.843], [11.14, 13.732, 13.627], [13.744, 4.44, 8.088], [5.894, 13.385, 2.266], [12.296, 9.874, 12.995], [0.113, 12.093, 13.119], [2.58, 14.817, 10.716], [13.325, 0.614, 10.544], [0.65, 12.214, 8.837], [11.655, 4.234, 11.562], [11.98, 8.619, 9.088], [9.029, 3.482, 8.364], [6.019, 9.492, 11.216], [1.382, 2.361, 2.782], [8.746, 5.078, 2.379], [4.284, 7.628, 5.191], [1.634, 13.732, 1.724], [4.463, 13.368, 7.511], [7.853, 1.183, 14.487], [12.3, 9.192, 5.138], [4.381, 4.343, 2.016], [12.948, 6.515, 14.503], [6.644, 14.135, 11.381], [1.367, 1.698, 7.22], [4.279, 7.335, 8.66], [12.381, 1.741, 6.167], [12.334, 4.67, 3.26]]}}, "structure_relaxed_by_dft": {"cubic_cell_side_angstrom": 15.1, "positions_angstrom": {"Ge": [[13.174, 0.017, 8.173], [11.111, 1.481, 11.722], [10.985, 11.178, 0.31], [12.778, 4.091, 0.876], [10.116, 1.872, 2.313], [1.125, 2.781, 11.729], [13.983, 11.455, 7.078], [14.981, 2.947, 0.739], [5.622, 14.591, 14.892], [14.379, 4.328, 10.839], [6.598, 2.279, 3.698], [7.174, 6.435, 11.144], [3.66, 12.313, 2.438], [0.36, 14.593, 7.429], [0.388, 6.543, 13.737], [5.819, 6.079, 3.711], [7.28, 11.111, 1.856], [3.91, 0.941, 7.028], [10.121, 9.51, 3.696], [7.292, 7.527, 2.285], [10.721, 9.224, 11.409]], "Sb": [[13.486, 7.544, 2.338], [13.033, 12.692, 11.679], [12.069, 14.347, 4.873], [2.123, 9.168, 3.744], [3.63, 7.824, 11.773], [1.745, 6.027, 8.285], [9.609, 3.341, 5.581], [13.608, 13.746, 0.501], [4.42, 12.935, 10.633], [2.236, 14.487, 13.88], [0.167, 4.418, 4.552], [7.462, 8.761, 14.095], [11.488, 6.07, 8.798], [9.189, 9.628, 8.101], [2.789, 9.886, 8.294], [4.98, 1.985, 11.392], [6.074, 10.086, 4.939], [7.215, 14.809, 8.297]], "Te": [[1.005, 6.323, 2.602], [13.036, 11.441, 2.998], [3.246, 4.21, 10.824], [4.164, 1.634, 14.7], [6.713, 4.313, 5.539], [8.433, 6.908, 8.721], [1.964, 8.34, 14.711], [4.221, 1.207, 4.463], [4.503, 12.492, 13.732], [7.761, 4.7, 14.677], [14.659, 0.932, 14.19], [9.223, 11.941, 3.592], [9.103, 11.075, 10.527], [3.084, 11.694, 4.931], [12.633, 0.792, 2.479], [6.511, 10.717, 7.674], [9.865, 1.034, 9.18], [5.743, 2.232, 8.456], [11.481, 6.552, 6.007], [9.285, 14.618, 1.252], [2.005, 10.031, 11.025], [14.825, 13.392, 5.142], [8.248, 8.083, 4.895], [5.265, 5.968, 0.015], [10.735, 2.879, 14.933], [8.391, 0.818, 5.304], [14.982, 6.873, 11.235], [2.861, 4.689, 6.073], [7.52, 3.783, 11.635], [10.502, 8.626, 1.287], [14.96, 9.939, 1.41], [9.437, 7.176, 12.647], [1.535, 4.169, 14.117], [11.769, 12.948, 7.835], [4.051, 9.838, 1.658], [8.401, 11.442, 14.305], [0.653, 8.427, 7.04], [11.427, 13.904, 13.693], [14.066, 4.484, 8.218], [6.075, 13.594, 2.294], [12.401, 10.049, 13.234], [0.154, 12.292, 13.411], [2.662, 0.032, 10.882], [13.537, 0.576, 10.701], [0.671, 12.461, 8.917], [11.924, 4.13, 11.739], [12.259, 8.87, 9.309], [9.362, 3.623, 8.416], [5.898, 9.561, 11.876], [1.15, 2.296, 2.928], [8.781, 5.336, 2.186], [4.338, 7.752, 5.337], [1.71, 13.816, 1.679], [4.581, 13.553, 7.568], [7.938, 0.419, 14.146], [12.363, 9.298, 5.064], [4.318, 4.538, 2.192], [13.01, 6.449, 14.745], [6.899, 14.224, 11.071], [1.498, 1.867, 7.477], [4.323, 7.483, 8.956], [12.523, 1.712, 6.226], [12.404, 4.678, 3.348]]}}, "run_times": ["melt and quench on a learned NEP in LAMMPS, and an anneal on PET-MAD-S 1.6, 6 runs (98 to 105 atoms): 715 to 1,763 s each on 4 vCPUs (AMD EPYC, Intel Xeon).", "r²SCAN+rVV10 relaxation in VASP, 5 runs (98 to 105 atoms): 832 to 2,387 s each on 16 vCPUs (AMD EPYC, Intel Xeon).", "r²SCAN response to a field in VASP, with no result, 3 runs: 114 to 2,984 s each on 16 vCPUs (AMD EPYC, Intel Xeon).", "r²SCAN+rVV10 elastic constants in VASP, 5 runs (98 to 105 atoms): 997 to 1,339 s each on 16 vCPUs (AMD EPYC, Intel Xeon).", "HSE06 levels in VASP, 4 runs (98 to 105 atoms): 158 to 240 s each on 16 vCPUs (AMD EPYC, Intel Xeon).", "r²SCAN optical spectrum in VASP, 4 runs (98 to 105 atoms): 575 to 975 s each on 16 vCPUs (AMD EPYC, Intel Xeon).", "r²SCAN response to a field in VASP (102 atoms): 5,441 s on 16 vCPUs (Intel Xeon)."]}